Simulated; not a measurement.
{"formula": "MgZrS3", "space_group": "P2_1/m", "property": "orbital make-up of the electronic states", "method": {"name": "r²SCAN, with Löwdin's projections of the states", "program": "our DFT code", "known_error": "In our tests on 61 crystals, our DFT code and VASP agreed within 0.05 eV on a centre and 1 point on a share nine times in ten, but another choice of orbitals often changes a share by 10 to 60% of itself, and typically moves a centre by 0.1 eV, or by 0.3 for an early metal's d and 0.7 for a metal's p."}, "notes": ["Our DFT code projects the states on free atoms' orbitals, made orthogonal by Löwdin's method, and our own script averages over energy, so counts and shares are approximate.", "A shell's centre is the mean energy of the middle 80% of its filled states, over all its element's atoms, and its marks are the means around their 10% and 90% points. Its count includes its share of the bonds, so a formally empty shell has one too.", "Energies are from the valence-band top, and states are counted down to −17 eV. A shell may have gaps between its marks, so its centre is a mean and needn't be a level. Weight in a distant band can pull a mark far out, and the centre too.", "The shares of the highest filled and the lowest empty state are means over any states that are degenerate with them. Those within 0.3 eV can differ, since a flatter band nearby can outweigh that state.", "The rest of the states lies in shells that aren't named, such as most elements' outer s, or in no orbital, as between the atoms. Most metals' empty p shells aren't projected on, so their neighbours' counts and shares take in part of that weight.", "The remaining notes are on the crystal's structure and ground state.", "The gap in r²SCAN is typically 20 to 30% too narrow, by our tests."], "values": {"filled_shells": {"Zr 4d": {"electrons_per_atom": 2.6, "centre_eV": null, "lower_mark_eV": null, "upper_mark_eV": -1.3}, "S 3p": {"electrons_per_atom": 4.9, "centre_eV": -2.12, "lower_mark_eV": -3.8, "upper_mark_eV": -0.6}}, "shares_within_0.3_eV_of_the_valence_band_top_percent": {"S 3p": 94, "Zr 4d": 3, "the rest": 2}, "shares_within_0.3_eV_of_the_conduction_band_bottom_percent": {"Zr 4d": 73, "S 3p": 18, "the rest": 9}, "shares_of_the_highest_filled_state_percent": {"S 3p": 97, "Zr 4d": 1, "the rest": 2}, "shares_of_the_lowest_empty_state_percent": {"Zr 4d": 71, "S 3p": 16, "the rest": 12}}, "structure": {"cell": {"a": 6.507, "b": 3.72, "c": 9.065, "beta": 101.44}, "sites": [["Mg", "2e", 0.2179, 0.25, 0.4615], ["Zr", "2e", 0.3468, 0.25, 0.8341], ["S", "2e", 0.5428, 0.25, 0.3427], ["S", "2e", 0.7291, 0.25, 0.9954], ["S", "2e", 0.9925, 0.25, 0.6717]], "relaxed_in": "r²SCAN", "starting_structure": "a calculated one from the Alexandria database"}, "ground_state": {"method": "r²SCAN", "program": "our DFT code", "energy_above_hull_meV_per_atom": 46, "magnetic_order": "none"}, "notes_on_the_results": {"notes": ["Part of Zr 4d lies far down, among the s bands, which pull its lower mark down to −9.9 eV, and can pull its centre too, which comes out at −3.27 eV, so neither is given as a value."]}, "run_times": {"this_property": ["Our DFT code, r²SCAN single point with density of states (10 atoms, 84 k-points, 945-point k-mesh for the density of states): 19 s on 16 vCPUs (AMD EPYC)."]}}